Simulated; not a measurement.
{"formula": "Sr3Pd4Zn2", "space_group": "C2/m", "property": "relaxed structure and formation energy", "method": {"name": "r²SCAN", "program": "dft", "known_error": "On alloys and other crystals with few anions or none in our tests, it missed measured formation enthalpies by 0.05 eV per atom and volumes by 1.5% on average. Its competing phases and elements may have used any of our builds. Put on one zero, their energies agreed within 0.13 meV per atom in nine of ten, but about one magnetic run in fifty ended in another state."}, "notes": ["A learned potential took the relaxation's first steps, and DFT finished it. No distortion of lower symmetry was looked for, except any that an order of spins or orbitals brings, so the crystal may be unstable against one.", "The hull is built from a list of measured and predicted phases of these elements, in the same method. Most of those were relaxed by a learned potential and then loosely by DFT, which in a few left the potential's cell as it was.", "In our tests the cohesive energies of 22 transition metals missed by 0.4 eV per atom on average, and a compound carries its elements' errors in proportion.", "The states at the Fermi level are averaged over about 0.1 eV.", "A label such as Sr1 counts that element's sites, in the structure's order.", "The formation energy is relative to fcc Sr (ferromagnetic in r²SCAN, unlike the real metal; the moments lower that metal by about 8 meV per Sr atom), fcc Pd (ferromagnetic in r²SCAN, unlike the real metal; the moments lower that metal by about 10 meV per Pd atom) and hcp Zn.", "Our list of phases has no other structure of this formula, so none was compared."], "structure": {"cell": {"a": 10.902, "b": 4.378, "c": 8.838, "beta": 100.77}, "sites": [["Sr", "2a", 0, 0, 0], ["Sr", "4i", 0.3788, 0, 0.6186], ["Pd", "4i", 0.0916, 0, 0.6397], ["Pd", "4i", 0.2673, 0, 0.9124], ["Zn", "4i", 0.3191, 0, 0.2154]], "relaxed_in": "r²SCAN", "before_relaxation": {"source": "a calculated one from the Alexandria database", "space_group": "C2/m", "cell": {"a": 10.98, "b": 4.405, "c": 8.952, "beta": 100.77}, "sites": [["Sr", "2a", 0, 0, 0], ["Sr", "4i", 0.3786, 0, 0.6188], ["Pd", "4i", 0.0912, 0, 0.6383], ["Pd", "4i", 0.2688, 0, 0.9124], ["Zn", "4i", 0.3183, 0, 0.2164]]}}, "values": {"formation_energy_eV_per_atom": -0.623, "energy_above_hull_meV_per_atom": 9, "cohesive_energy_eV_per_atom": 3.37, "band_gap_eV": 0.0, "states_at_fermi_level_per_eV_per_atom": 0.43, "unenhanced_sommerfeld_coefficient_mJ_per_K2_per_mol_of_atoms": 1.01, "density_g_per_cm3": 6.57, "volume_Å3_per_atom": 23.02, "magnetic_order": "none", "dimensions_of_bonding": 3, "is_polar": false, "nearest_neighbours_Å": {"Pd–Zn": 2.56, "Sr–Pd": 3.07}, "neighbours": {"Sr1": "8 Pd (2 at 3.15, 4 at 3.33 and 2 at 3.51 Å), 6 Zn (2 at 3.64 and 4 at 3.70 Å) and 4 Sr at 4.03 Å", "Sr2": "6 Pd (1 at 3.07, 3 at 3.17 and 2 at 3.22 Å), 4 Zn (1 at 3.35, 1 at 3.50 and 2 at 3.58 Å) and 5 Sr (1 at 3.67, 2 at 3.86 and 2 at 4.03 Å)", "Pd1": "2 Zn at 2.63 Å, 2 Pd at 2.78 and 2.87 Å and 6 Sr (3 at 3.17, 2 at 3.22 and 1 at 3.51 Å)", "Pd2": "3 Zn (2 at 2.56 and 1 at 2.63 Å), 3 Pd (2 at 2.75 and 1 at 2.78 Å) and 4 Sr (1 at 3.07, 1 at 3.15 and 2 at 3.33 Å)", "Zn": "5 Pd (2 at 2.56 and 3 at 2.63 Å) and 7 Sr at 3.35 to 3.70 Å [icosahedron]"}, "lowest_mixture_of_other_formulas": [{"formula": "Sr2Pd2Zn", "space_group": "Immm", "share_of_atoms": 0.556, "formation_energy_eV_per_atom": -0.606, "structure_is_from": "OQMD"}, {"formula": "SrPd2Zn", "space_group": "R-3m", "share_of_atoms": 0.444, "formation_energy_eV_per_atom": -0.665, "structure_is_by_analogy": true}], "energy_above_that_mixture_meV_per_atom": 9}, "notes_on_the_results": {"notes": ["The relaxed crystal is itself among the listed phases, one from Alexandria.", "No lower state came from starting with parallel or opposed spins."]}, "run_times": {"relaxation_and_ground_state": ["The learned potential PET-MAD, first guess at the structure, which DFT may not use (9 atoms): 8 s on 4 vCPUs (AMD EPYC).", "r²SCAN single point, 2 runs (9 atoms): 11 s (48 k-points, spin-polarised) and 13 s (180 k-points, light settings) on 4 vCPUs (AMD EPYC).", "r²SCAN single point, 9 runs: from 9 s (9 atoms, 180 k-points, spin-polarised, light settings) to 15 s (18 atoms, 90 k-points, spin-polarised, light settings) on 16 vCPUs (AMD EPYC), summing to 1.8 min.", "r²SCAN relaxation (9 atoms, 200 k-points, 5 steps): 12 s on 16 vCPUs (AMD EPYC).", "r²SCAN single point with band energies (9 atoms, 225 k-points, bands at 347 k-points): 23 s on 16 vCPUs (AMD EPYC).", "Together these used 40 vCPU-minutes."]}}